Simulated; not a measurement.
{"formula": "Zn2GeSe4", "space_group": "I-4", "property": "dielectric response", "method": {"name": "r²SCAN perturbation theory, at 0 K", "program": "dft", "known_error": "In our tests against measurements, in r²SCAN, electronic permittivities of main-group and closed-shell compounds were typically 4% too high (65 crystals), and static ones under 20 were 4% off (85, mostly measured at room temperature)."}, "notes": ["In our tests on crystals that have gaps under 1.5 eV and no Pb or Bi, the electronic permittivity was up to 40% off.", "The indices and the reflectance, at normal incidence, hold well below the gap and above the vibrations, and the polarisability is by Clausius and Mossotti's relation. A single permittivity is a mean over directions, and the single index and the reflectance follow from the mean electronic permittivity. The principal indices are listed lowest first, and the birefringence is their spread.", "Tensors have x along a and y in the plane of a and b, and a Born tensor is that of the atom at its site's listed position, with a row for each direction of the field. An element's sites are numbered in the structure's order.", "The listed frequencies are harmonic, at Γ and transverse, with each degenerate set given once. Stability away from Γ wasn't calculated.", "The static permittivity is for a cell that keeps its shape, so it leaves out any part from a piezoelectric strain.", "The remaining notes are on the crystal's structure and ground state.", "The gap in r²SCAN is typically 20 to 30% too narrow, by our tests."], "caution": "Some of these results are doubtful; see the notes after them.", "structure": {"cell": {"a": 5.485, "c": 11.12}, "sites": [["Zn", "2a", 0, 0, 0], ["Zn", "2c", 0, 0.5, 0.25], ["Ge", "2b", 0, 0, 0.5], ["Se", "8g", 0.2257, 0.2586, 0.631]], "relaxed_in": "r²SCAN", "starting_structure": "a calculated one from the Alexandria database"}, "values": {"static_permittivity": 10.2, "electronic_permittivity": 7.18, "ionic_permittivity": 3.02, "refractive_index": 2.68, "principal_refractive_indices": [2.674, 2.674, 2.69], "birefringence": 0.016, "reflectance_below_the_gap": 0.208, "electronic_polarisability_Å3_per_formula_unit": 26.9, "static_permittivity_tensor": [[10.1, 0, 0], [0, 10.1, 0], [0, 0, 10.3]], "electronic_permittivity_tensor": [[7.15, 0, 0], [0, 7.15, 0], [0, 0, 7.24]], "born_charges_e": [{"site": "Zn1", "mean": 2.12, "tensor": [[2.37, -0.25, 0], [0.25, 2.37, 0], [0, 0, 1.64]]}, {"site": "Zn2", "mean": 2.06, "tensor": [[1.85, -0.24, 0], [0.24, 1.85, 0], [0, 0, 2.47]]}, {"site": "Ge", "mean": 2.72, "tensor": [[2.77, 0.55, 0], [-0.55, 2.77, 0], [0, 0, 2.63]]}, {"site": "Se", "mean": -1.73, "tensor": [[-1.92, -0.57, -0.38], [-0.54, -1.58, 0.3], [-0.3, 0.25, -1.68]]}], "infrared_active_frequencies_cm-1": [77, 93, 111, 113, 182, 199, 211, 214, 259, 285], "permittivity_that_each_adds": [0.12, 0.06, 0.01, 0.41, 1.01, 0.22, 0.33, 0.14, 0.52, 0.2], "other_optical_frequencies_cm-1": [140, 184, 205], "highest_polar_longitudinal_frequency_cm-1": 299}, "ground_state": {"method": "r²SCAN", "program": "dft", "energy_above_hull_meV_per_atom": 16, "magnetic_order": "none"}, "notes_on_the_results": {"notes": ["The k-mesh may be coarse for the vibrations. It wasn't refined further, since a small error in their forces would change the static permittivity by under 4%.", "The least direct gap is only 1.49 eV in r²SCAN, whose gaps are usually too narrow, so the electronic permittivity and the figures that grow with it may be too large. In our tests r²SCAN's ε∞ was 7% above measurement in GaAs, but 29% in Cu₂O, whose band edge has d states.", "Of the 3.02 that the ions add to the mean permittivity, 1.01 comes from the vibration at 182 cm⁻¹ (kinetic energy 60% Zn and 39% Se), 0.52 from that at 259 cm⁻¹ (60% Ge and 38% Se) and 0.41 from that at 113 cm⁻¹ (48% Se and 48% Zn). The lowest vibration that adds 0.1 or more is at 77 cm⁻¹ (52% Se and 44% Zn), and adds 0.12. The polar vibrations' mean frequency, weighted by what each adds and taken over inverse squares, is 161 cm⁻¹.", "The lowest optical vibration's kinetic energy is 52% Se and 44% Zn, and the highest one's 63% Ge and 32% Se.", "The remaining notes are on the crystal's structure and ground state.", "Another structure of this formula, one from the Materials Project in space group I-42m, lies 6 meV per atom below the crystal."]}, "run_times": {"this_property": ["r²SCAN DFPT Γ-point phonons, permittivity and Born charges with their ground state (7 atoms, 128 k-points, further k-points of its own for the field's response): 44 s on 16 vCPUs (AMD EPYC)."]}}